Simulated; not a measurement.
{"formula": "Y6Rh2O", "space_group": "P2_1/c", "property": "relaxed structure and formation energy", "method": {"name": "r²SCAN", "program": "dft", "known_error": "On alloys and other crystals with few anions or none in our tests, it missed measured formation enthalpies by 0.05 eV per atom and volumes by 1.5% on average. Its competing phases and elements may have used any of our builds. Put on one zero, their energies agreed within 0.13 meV per atom in nine of ten, but about one magnetic run in fifty ended in another state."}, "notes": ["A learned potential took the relaxation's first steps, and DFT finished it. No distortion of lower symmetry was looked for, except any that an order of spins or orbitals brings, so the crystal may be unstable against one.", "The hull is built from a list of measured and predicted phases of these elements, in the same method. Most of those were relaxed by a learned potential and then loosely by DFT, which in a few left the potential's cell as it was.", "In our tests the cohesive energies of 22 transition metals missed by 0.4 eV per atom on average, and a compound carries its elements' errors in proportion.", "The states at the Fermi level are averaged over about 0.1 eV.", "A label such as Y1 counts that element's sites, in the structure's order.", "The formation energy is relative to hcp Y (ferromagnetic in r²SCAN, unlike the real metal; the moments lower that metal by about 40 meV per Y atom), fcc Rh and O₂ molecules.", "Our list of phases has no other structure of this formula, so none was compared."], "caution": "Some of these results are doubtful; see the notes after them.", "structure": {"cell": {"a": 6.369, "b": 7.007, "c": 11.312, "beta": 122.74}, "sites": [["Y", "4e", 0.1194, 0.0385, 0.2439], ["Y", "4e", 0.2384, 0.6827, 0.0638], ["Y", "4e", 0.3723, 0.173, 0.0598], ["Rh", "4e", 0.3017, 0.1054, 0.757], ["O", "2a", 0, 0, 0]], "relaxed_in": "r²SCAN", "before_relaxation": {"source": "a calculated one from the Alexandria database", "space_group": "P2_1/c", "cell": {"a": 6.389, "b": 7.073, "c": 11.324, "beta": 123.02}, "sites": [["Y", "4e", 0.1203, 0.0361, 0.2439], ["Y", "4e", 0.2365, 0.6836, 0.062], ["Y", "4e", 0.3744, 0.1742, 0.0596], ["Rh", "4e", 0.2992, 0.1042, 0.7539], ["O", "2a", 0, 0, 0]]}}, "values": {"formation_energy_eV_per_atom": -1.148, "energy_above_hull_meV_per_atom": 27, "cohesive_energy_eV_per_atom": 5.42, "band_gap_eV": 0.0, "states_at_fermi_level_per_eV_per_atom": 0.7, "unenhanced_sommerfeld_coefficient_mJ_per_K2_per_mol_of_atoms": 1.66, "density_g_per_cm3": 5.91, "volume_Å3_per_atom": 23.59, "magnetic_order": "ferromagnetic", "kind_of_order_is_decided_in_this_method": true, "net_moment_μB_per_formula_unit": 0.52, "dimensions_of_bonding": 3, "is_polar": false, "nearest_neighbours_Å": {"Y–O": 2.41, "Y–Rh": 2.72}, "neighbours": {"Y1": "1 O at 2.45 Å, 2 Rh at 2.72 and 2.86 Å and 7 Y at 3.38 to 3.64 Å", "Y2": "1 O at 2.57 Å, 3 Rh (1 at 2.84, 1 at 2.91 and 1 at 3.43 Å) and 10 Y at 3.50 to 3.68 Å", "Y3": "1 O at 2.41 Å, 3 Rh (1 at 2.79, 1 at 2.95 and 1 at 3.24 Å) and 10 Y at 3.38 to 3.77 Å", "Rh": "8 Y at 2.72 to 3.43 Å", "O": "6 Y (2 at 2.41, 2 at 2.45 and 2 at 2.57 Å) [OY₆ octahedron]"}, "lowest_mixture_of_other_formulas": [{"formula": "Y5Rh2", "space_group": "C2/c", "share_of_atoms": 0.518, "formation_energy_eV_per_atom": -0.586, "structure_is_by_analogy": true}, {"formula": "Y3Rh", "space_group": "Pnma", "share_of_atoms": 0.296, "formation_energy_eV_per_atom": -0.52, "structure_is_from": "the Materials Project"}, {"formula": "Y2O3", "space_group": "Ia-3", "share_of_atoms": 0.185, "formation_energy_eV_per_atom": -3.871, "structure_is_from": "the Materials Project"}], "energy_above_that_mixture_meV_per_atom": 27}, "notes_on_the_results": {"notes": ["The relaxed crystal is itself among the listed phases, one from Alexandria.", "DFT often gives a metal weak moments that the real one lacks, so this one's may not be real."]}, "run_times": {"relaxation_and_ground_state": ["The learned potential PET-MAD, first guess at the structure, which DFT may not use (18 atoms): 12 s on 4 vCPUs (Intel Xeon).", "r²SCAN single point (18 atoms, 24 k-points, spin-polarised): 55 s on 4 vCPUs (AMD EPYC).", "r²SCAN single point, 11 runs: from 13 s (18 atoms, 90 k-points, light settings) to 2.1 min (36 atoms, 48 k-points, spin-polarised, light settings) on 16 vCPUs (AMD EPYC), summing to 8.9 min.", "r²SCAN relaxation, 2 runs (18 atoms, 96 k-points): 22 s (5 steps) and 81 s (spin-polarised, 6 steps) on 16 vCPUs (AMD EPYC).", "r²SCAN single point with band energies (18 atoms, 240 k-points, bands at 180 k-points, spin-polarised): 2.0 min on 16 vCPUs (AMD EPYC).", "Together these used 3.4 vCPU-hours."]}}